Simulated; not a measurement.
{"formula": "Cu2ZnInSe4", "space_group": "I-42m", "property": "relaxed structure and formation energy", "method": {"name": "r²SCAN", "program": "dft", "known_error": "On compounds other than oxides and halides in our tests, it missed measured formation enthalpies by 0.06 eV per atom and volumes by 1.6% on average. Its competing phases and elements may have used any of our builds. Put on one zero, their energies agreed within 0.13 meV per atom in nine of ten, but about one magnetic run in fifty ended in another state."}, "notes": ["A learned potential took the relaxation's first steps, and DFT finished it. No distortion of lower symmetry was looked for, except any that an order of spins or orbitals brings, so the crystal may be unstable against one.", "The hull is built from a list of measured and predicted phases of these elements, in the same method. Most of those were relaxed by a learned potential and then loosely by DFT, which in a few left the potential's cell as it was.", "In our tests the cohesive energies of 22 transition metals missed by 0.4 eV per atom on average, and a compound carries its elements' errors in proportion.", "The states at the Fermi level are averaged over about 0.1 eV.", "Our list of phases has no other structure of this formula, so none was compared."], "structure": {"cell": {"a": 5.668, "c": 11.435}, "sites": [["Cu", "4d", 0, 0.5, 0.25], ["Zn", "2a", 0, 0, 0], ["In", "2b", 0, 0, 0.5], ["Se", "8i", 0.2382, 0.2382, 0.1343]], "relaxed_in": "r²SCAN", "before_relaxation": {"source": "a calculated one from the Alexandria database", "space_group": "I-42m", "cell": {"a": 5.727, "c": 11.587}, "sites": [["Cu", "4d", 0, 0.5, 0.25], ["Zn", "2a", 0, 0, 0], ["In", "2b", 0, 0, 0.5], ["Se", "8i", 0.2384, 0.2384, 0.1348]]}}, "values": {"formation_energy_eV_per_atom": -0.533, "energy_above_hull_meV_per_atom": 17, "cohesive_energy_eV_per_atom": 3.25, "band_gap_eV": 0.0, "states_at_fermi_level_per_eV_per_atom": 0.53, "unenhanced_sommerfeld_coefficient_mJ_per_K2_per_mol_of_atoms": 1.26, "density_g_per_cm3": 5.63, "volume_Å3_per_atom": 22.96, "magnetic_order": "none", "dimensions_of_bonding": 3, "is_polar": false, "nearest_neighbours_Å": {"Cu–Se": 2.4, "Zn–Se": 2.45, "In–Se": 2.6}, "neighbours": {"Cu": "4 Se at 2.40 Å [CuSe₄ tetrahedron]", "Zn": "4 Se at 2.45 Å [ZnSe₄ tetrahedron, angles 102 to 113°]", "In": "4 Se at 2.60 Å [InSe₄ tetrahedron]", "Se": "2 Cu at 2.40 Å, 1 Zn at 2.45 Å and 1 In at 2.60 Å"}, "lowest_mixture_of_other_formulas": [{"formula": "Cu2InSe3", "space_group": "Cc", "share_of_atoms": 0.75, "formation_energy_eV_per_atom": -0.449, "structure_is_from": "OQMD"}, {"formula": "ZnSe", "space_group": "F-43m", "share_of_atoms": 0.25, "formation_energy_eV_per_atom": -0.851, "structure_is_from": "the Materials Project"}], "energy_above_that_mixture_meV_per_atom": 17}, "notes_on_the_results": {"notes": ["Through its 4 Se, Cu shares corners with 4 Cu (Cu–Se–Cu 113°), 4 Zn and 4 In. Through its 4 Se, Zn shares corners with 8 Cu and 4 In. Through its 4 Se, In shares corners with 8 Cu and 4 Zn.", "The formation energy is relative to fcc Cu, hcp Zn, tetragonal In and trigonal Se.", "No lower state came from starting with parallel or opposed spins. The first, coarse run had moments, which died in the relaxation."]}, "run_times": {"relaxation_and_ground_state": ["The learned potential PET-MAD, first guess at the structure, which DFT may not use (8 atoms): 9 s on 4 vCPUs (Intel Xeon).", "r²SCAN single point, 10 runs: from 10 s (8 atoms, 200 k-points, light settings) to 27 s (16 atoms, 100 k-points, spin-polarised, light settings) on 4 vCPUs, summing to 3.0 min.", "r²SCAN single point, 2 runs (16 atoms, 108 k-points, spin-polarised, light settings): 14 to 15 s each on 16 vCPUs (AMD EPYC).", "r²SCAN relaxation, 2 runs (8 atoms, 200 k-points, spin-polarised, 4 steps): 12 to 13 s each on 16 vCPUs (AMD EPYC).", "r²SCAN single point with band energies (8 atoms, 245 k-points, bands at 105 k-points): 36 s on 4 vCPUs (AMD EPYC).", "Together these used 30 vCPU-minutes."]}}